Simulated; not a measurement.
{"step": "Al(acac)Cl* → AlCl* + acac*", "abbreviations": {"acac": "acetylacetonate, C5H7O2"}, "face": "Ni₂Al₃(10-11)", "about": "Part of a network of reactions for the thermal atomic layer deposition of Ni2Al3 on itself. The slab was cut from the crystal at rev-vdW-DF2's lattice (a = 4.023, c = 4.895 Å), and is 8.5 Å thick, with its lowest 56% of atoms held and Al outermost. In rev-vdW-DF2 it had the lowest surface energy of 27 endings of 9 low-index faces that aren't polar, each in its smallest cell, at chemical potentials midway between those of the film's equilibria with its two neighbouring solids. In rev-vdW-DF2's tests of this slab with Cl, CO and an adatom, a finer k-mesh than the energies' moved an energy of adsorption by up to 0.01 eV (0.9%), a wider cell (where the site was the same) by 0.01 eV (0.9%), and more held layers by 0.04 eV (2.9%), where the percentages are of those energies' mean size.", "method": "Plane-wave PAW DFT in our DFT code. rev-vdW-DF2 made the structures and vibrations, from starts that learned potentials proposed, and r²SCAN+rVV10, optB88-vdW and RPBE are single points on those structures. optB88-vdW is close kin to rev-vdW-DF2, so their agreement shows little, and RPBE has no dispersion, so it binds large fragments too weakly. A star marks what is adsorbed. Each fragment is alone in its cell on a clean face, where a film that grows is crowded and rough. Energies are electronic, with no zero-point energy unless they say so. The slab is Al60Ni30, with its lowest 50 atoms held, in a cell of 1.21 nm² by 27.5 Å, with a dipole correction. Its k-mesh is 2×2 shifted for structures and 3×3 for energies, which are extrapolated from a Gaussian smearing of 0.2 eV. Each energy had a search for lower electronic states. rev-vdW-DF2's also tested for a magnet, and the other methods have spin only where it found one. Wavenumbers are with the slab held still, so by the reduced mass the stretch of a bond to one of its atoms is too low, by up to about half where that atom is much the lighter. Reactants and products are each at their lowest found, and apart, from runs that aren't among those timed here. Atoms count as bonded within 1.22 times the sum of their covalent radii plus 0.1 Å, and hollows of different stacking aren't told apart.", "search": "The learned potential PET-MAD began 32 scans, and refined the lowest, which it also tried at 24 other places. Another learned potential climbed from 32 copies of the lowest tops. DFT tried 3 of the lowest paths, and a lower one may exist. Moves between sites and conformers are taken to be faster than the step. One calculator jumped between all these structures, which is the likely cause of any warning on its trajectory's energy.", "known_errors": ["Against 15 barriers of small molecules on Ru, Rh, Ir and NiAl, derived from measurements (three are those of functionals that match molecular beams, one of them RPBE), the mean absolute error was 0.41 eV (46% of the mean size) in rev-vdW-DF2, 0.50 (55%) in r²SCAN+rVV10, 0.35 (39%) in optB88-vdW and 0.16 (18%) in RPBE. On average rev-vdW-DF2 put the 7 from the gas 0.56 eV (77%) too low, the 5 splittings on the surface 0.29 eV (31%) too low and the 3 recombinations 0.28 eV (22%) too high. In rev-vdW-DF2, 29 differences between them of over 0.2 eV (0.87 on average) were 58% off, and 86% had the right sign. So rev-vdW-DF2 missed our pass mark (0.2 eV and 25%, with differences under 50% off and 85% right in sign). RPBE met it. Trends between faces are barely tested. No measured case had a halogen, a precursor or a large ligand, or was on Mo or a silicide.", "In all 26 whole reactions that were checked against tabulated enthalpies (of metal halides, carbonyls and RuO₄), all four methods put the way from the gaseous precursor to the film too far uphill, by a mean 1.6 to 1.9 eV a molecule (47% to 57% of the mean size). Their spread doesn't show this error, and how it's shared among the steps is unknown.", "A random 162 steps were searched again on PET-MAD alone, about three times as hard and from another seed. In rev-vdW-DF2 its top was over 0.1 eV lower (about 14% of a typical barrier) in 24, and that much higher in 11. Only 10 of the lower ones were converged saddles that lead to the products, and those were at most 0.5 eV lower.", "As a test of the program alone, VASP made r²SCAN+rVV10 single points on the same structures for 1099 steps of smaller fragments without spin. Its barriers differed from our DFT code's by a mean 0.004 eV (0.6% of their mean size), and by at most 0.03."], "outcome": "In DFT a rough band between a minimum of the reactants and one of the products showed no saddle above both, so the top is the highest minimum on it.", "top_above_the_reactants_eV": {"rev-vdW-DF2": 1.12, "r²SCAN+rVV10": 1.24, "optB88-vdW": 1.16, "RPBE": 0.97, "range": "0.27 eV, 24% of their mean size (0.12 eV without RPBE)"}, "reaction_energy_eV": {"rev-vdW-DF2": 0.22, "r²SCAN+rVV10": 0.23, "optB88-vdW": 0.26, "RPBE": 0.04, "range": "0.22 eV, 117% of their mean size (0.04 eV without RPBE)", "signs": "agree"}, "rates": {"about": "By transition-state theory, at kT/h over the highest in free energy of the top and the two sides, with no tunnelling, diffusion or count of equivalent paths. Where two fragments meet, a constant is per site, and is to be multiplied by both coverages. The adsorbate's atoms vibrate harmonically on a rigid slab, with imaginary modes and those under 50 cm⁻¹ raised to that, which understates the entropy of what is loosely bound.", "°C": [200, 300, 400], "forward": {"rev-vdW-DF2_zero_point_change_to_the_top_eV": -0.04, "rev-vdW-DF2_prefactor_over_the_top_at_300_°C_per_s": "1.3e+14", "log10_rate_constant_per_s": {"rev-vdW-DF2": [2.5, 4.6, 6.1], "r²SCAN+rVV10": [1.2, 3.6, 5.3], "optB88-vdW": [2.1, 4.3, 5.8], "RPBE": [4.1, 6.0, 7.3], "range": [2.9, 2.4, 2.0], "range_without_RPBE": [1.3, 1.0, 0.8]}}, "backward": {"rev-vdW-DF2_zero_point_change_to_the_top_eV": -0.02, "rev-vdW-DF2_prefactor_over_the_top_at_300_°C_per_s": "3.1e+13", "log10_rate_constant_per_s": {"rev-vdW-DF2": [3.9, 5.7, 6.9], "r²SCAN+rVV10": [2.8, 4.8, 6.1], "optB88-vdW": [4.0, 5.7, 7.0], "RPBE": [3.7, 5.5, 6.7], "range": [1.2, 0.9, 0.9], "range_without_RPBE": [1.2, 0.9, 0.9]}}}, "in_rev-vdW-DF2": {"apart": {"Al(acac)Cl*": "Al to 2 Al; C to 1 Al; O to 1 Al (×2)", "AlCl*": "Al to 4 Al", "acac*": "O to 1 Al; C to 1 Al (×2); O to 2 Al"}, "along_the_path": {"before": {"eV_against_the_top_on_the_structures_mesh": -0.87, "parting_Al1–O7_Å": 1.84, "bonded": "Al to 2 Al; C to 1 Al; O to 1 Al (×2)"}, "top": {"eV_against_the_top_on_the_structures_mesh": 0.0, "parting_Al1–O7_Å": 2.9, "bonded": "Al to 4 Al; C to 1 Al (×2); O to 1 Al (×2)"}, "after": {"eV_against_the_top_on_the_structures_mesh": 0.0, "parting_Al1–O7_Å": 2.9, "bonded": "Al to 4 Al; C to 1 Al (×2); O to 1 Al (×2)"}}, "at_the_top": {"bonds_to_the_slab_Å": {"Al1–Al(s)": [2.53, 2.67, 2.69, 2.79], "C6–Al(s)": [2.1], "O7–Al(s)": [1.78], "C8–Al(s)": [2.46], "O15–Al(s)": [1.8]}, "own_bonds_Å": {"C2–C6": 1.53, "C6–O7": 1.42, "C6–C8": 1.51, "C8–C10": 1.39, "C10–C11": 1.5, "C10–O15": 1.33, "Al1–Cl16": 2.13}, "bader_charge_e": "not given, as its basins were doubtful", "work_function_eV": {"clean": 3.87, "with_it": 4.48}, "largest_move_of_a_slab_atom_Å": 0.39, "wavenumbers_cm-1": "41 55 69 72 116 137 150 153 155 179 183 220 236 269 321 342 378 443 468 517 550 593 656 802 856 884 945 984 1003 1006 1048 1117 1186 1330 1340 1346 1404 1413 1416 1433 1486 2905 2909 2966 2971 2991 3034 3044", "structure_Å": "Al1 0.00 0.00 1.90; C2 0.19 4.20 3.11; H3 0.53 3.72 4.05; H4 -0.79 3.74 2.85; H5 0.03 5.27 3.29; C6 1.19 3.95 1.98; O7 1.36 2.55 1.79; C8 2.50 4.62 2.30; H9 2.39 5.58 2.82; C10 3.76 4.04 2.44; C11 4.82 4.70 3.27; H12 5.03 4.06 4.14; H13 5.77 4.78 2.70; H14 4.53 5.70 3.63; O15 4.14 2.90 1.89; Cl16 0.06 0.18 4.02; Al(s) 1.78 -0.82 0.05; Al(s) -1.52 1.14 0.01; Al(s) 1.15 1.87 0.17; Al(s) -0.93 -1.64 0.21; Al(s) 0.53 4.69 0.14; Al(s) 3.20 5.30 0.04; Al(s) 3.98 2.61 0.11"}}, "notes": ["Another path has a saddle in rev-vdW-DF2, at +0.44 eV from this top."], "run_times": ["a search for a fragment's poses with the learned potential PET-MAD (106 atoms): 927 s on 16 vCPUs (Intel Xeon).", "a search for a step's saddles with the learned potential PET-MAD (106 atoms): 1,547 s on 16 vCPUs (Intel Xeon).", "rev-vdW-DF2 search for a saddle and its ends in our DFT code, with the learned potential PET-MAD choosing the steps, 2 runs (106 atoms): 498 to 3,281 s each on 16 vCPUs (AMD EPYC).", "rev-vdW-DF2 relaxation of a slab in our DFT code (90 atoms): 31 s on 16 vCPUs (AMD EPYC).", "rev-vdW-DF2 single point on a slab in our DFT code, with a search for lower electronic states, 3 runs (90 to 106 atoms): 22 to 587 s each on 16 vCPUs (AMD EPYC, Intel Xeon).", "r²SCAN+rVV10 single point on a slab in our DFT code, with a search for lower electronic states, 2 runs (90 to 106 atoms): 209 to 332 s each on 16 vCPUs (Intel Xeon).", "optB88-vdW single point on a slab in our DFT code, with a search for lower electronic states, 2 runs (90 to 106 atoms): 88 to 123 s each on 16 vCPUs (Intel Xeon).", "RPBE single point on a slab in our DFT code, with a search for lower electronic states, 2 runs (90 to 106 atoms): 43 to 205 s each on 16 vCPUs (AMD EPYC, Intel Xeon).", "searches for saddles and their ends with a learned potential, and not DFT (106 atoms): 34 s on one shared H100.", "rev-vdW-DF2 force constants of an adsorbate by finite differences in our DFT code, 3 runs (106 atoms): 510 to 1,376 s each on 16 vCPUs (AMD EPYC, Intel Xeon)."]}